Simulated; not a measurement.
{"formula": "C4H9N", "space_group": "P2_1/c", "property": "refractive index and optical absorption", "method": {"name": "r²SCAN+rVV10 by independent particles, moved to HSE06's gap, without excitons, local fields, phonons or spin–orbit coupling", "program": "dft", "known_error": "In our tests on three crystals of molecules or rare-gas atoms the refractive index was 6 to 9% too high, partly because their relaxed cells are denser than the measured ones."}, "notes": ["The onsets rest on HSE06's gap, which is too narrow in such crystals, and leave out excitons, which lower a real edge and so take back much of that error, or reverse it. In our two tests, that gap lay 0.3 and 0.4 eV above the measured edge of absorption.", "The remaining notes are on the crystal's structure and ground state.", "In a crystal of molecules, the gap in r²SCAN+rVV10 was typically 35 to 45% narrower than by G₀W₀ in our tests."], "values": {"refractive_index_at_long_wavelengths": 1.59, "electronic_permittivity": 2.53, "refractive_index_at_589_nm": 1.6, "refractive_index_at_589_nm_by_polarisation": {"along b": 1.6, "along c": 1.6, "perpendicular to the bc plane": 1.61}, "birefringence_at_long_wavelengths": 0.009, "birefringence_at_589_nm": 0.01, "abbe_number": 67, "onset_of_direct_absorption_at_1_per_μm_eV": 5.95, "onset_above_band_gap_eV": 0.33, "onset_of_direct_absorption_at_10_per_μm_eV": 7.75, "direct_absorption_at_589_nm_per_μm": 0, "efficiency_of_an_ideal_solar_cell_0.5_μm_thick_by_direct_absorption_percent": 0.0}, "structure": {"cell": {"a": 8.429, "b": 5.148, "c": 10.277, "beta": 111.3}, "sites": [["C", "4e", 0.1484, 0.1973, 0.1984], ["C", "4e", 0.1731, 0.2383, 0.5601], ["C", "4e", 0.2693, 0.5336, 0.759], ["C", "4e", 0.3068, 0.0627, 0.0532], ["H", "4e", 0.0165, 0.1502, 0.1832], ["H", "4e", 0.0547, 0.251, 0.4694], ["H", "4e", 0.1857, 0.1379, 0.7698], ["H", "4e", 0.2001, 0.7175, 0.7285], ["H", "4e", 0.2217, 0.0407, 0.563], ["H", "4e", 0.2434, 0.6065, 0.4914], ["H", "4e", 0.3276, 0.5309, 0.8729], ["H", "4e", 0.3944, 0.1407, 0.0066], ["H", "4e", 0.4803, 0.13, 0.2454], ["N", "4e", 0.4009, 0.5214, 0.6971]], "relaxed_in": "r²SCAN+rVV10", "starting_structure": "a measured one from the Crystallography Open Database"}, "ground_state": {"method": "r²SCAN+rVV10", "program": "dft", "energy_above_hull_meV_per_atom": 102, "magnetic_order": "none"}, "notes_on_the_results": {"notes": ["Every transition is moved up by 1.14 eV, which makes the least direct gap 5.63 eV, as in HSE06. That is also its band gap.", "The transition across r²SCAN+rVV10's least direct gap, at Γ, is weak: its Kane energy 2|p|²/m is 0.12 eV, as a mean over polarisations. No transition at that point up to 3.0 eV higher has a mean Kane energy of 1 eV.", "Direct absorption that is under 1 per μm, but can still matter in a thick piece, begins at the least direct gap of 5.63 eV.", "Some polarisation reaches 1 per μm at 5.72 eV, and at 6.89 eV all of them do, a spread of 1.17 eV. The first polarisation lies along b and the last at 4° from c, 90° apart.", "Up to 13 eV, the mean ε₂, smoothed by 0.1 eV, has a peak of 0.54 at 7.9 eV.", "The remaining notes are on the crystal's structure and ground state.", "Its volume ends 8% smaller than in the measured structure from which it began. The calculation leaves out thermal and zero-point expansion."]}, "run_times": {"this_property": ["HSE06 single point with band energies (56 atoms, 12 k-points, bands at 4 k-points): 17 s on 16 vCPUs (AMD EPYC).", "r²SCAN+rVV10 single point with independent-particle optics (56 atoms, 50 k-points, 176 bands, k·p interpolation between the k-points): 29 s on 16 vCPUs (AMD EPYC).", "r²SCAN+rVV10 single point with independent-particle optics (56 atoms, 50 k-points, 1 k-point for the optics, 78 empty bands): 16 s on 16 vCPUs (AMD EPYC).", "Together these used 17 vCPU-minutes."]}}